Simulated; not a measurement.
{"formula": "Sn2OF2", "space_group": "C2/m", "property": "effective masses", "method": {"name": "r²SCAN+rVV10 without spin–orbit coupling or phonons, as the bare bands' conductivity masses, averaged over each edge's carriers at 300 K", "program": "The DFT code and BoltzTraP2 26.3.1", "known_error": "In our tests against HSE06 with spin–orbit coupling, r²SCAN's mean masses were 8% off for the electrons of 12 semiconductors and 13% off for the holes of nine, which were mostly too light."}, "notes": ["A carrier's mass is the harmonic mean over directions.", "The distance to the next band is the least at one k-point, among the states within 0.1 eV of the edge.", "Coordinates of k are in the reciprocal axes of the conventional cell.", "The remaining notes are on the crystal's structure and ground state.", "A crystal with this formula and space group has been made, but this one began from another, predicted structure, and needn't have the same arrangement of atoms.", "The gap in r²SCAN+rVV10 is typically 20 to 30% too narrow, by our tests."], "caution": "The crystal's structure or ground state is in some doubt; see the notes after the results.", "structure": {"cell": {"a": 11.638, "b": 4.373, "c": 8.321, "beta": 121.82}, "sites": [["Sn", "4i", 0.0711, 0, 0.3683], ["Sn", "4i", 0.3129, 0, 0.8766], ["O", "4i", 0.1208, 0, 0.6482], ["F", "4i", 0.2352, 0, 0.0686], ["F", "4i", 0.3542, 0, 0.5553]], "relaxed_in": "r²SCAN+rVV10", "starting_structure": "a calculated one from the Alexandria database"}, "values": {"electron_mass_mₑ": 1.3, "electron_masses_by_direction_mₑ": {"at 13° from [10−1]": 0.83, "along b": 1.2, "at 9° from [101]": 4.1}, "electron_mass_within_layers_mₑ": 1.6, "electron_density_of_states_mass_mₑ": 3.1, "effective_density_of_conduction_states_at_300_K_per_cm3": 1.4e+20, "conduction_bottom_at": "zone-boundary point k = (0.5, 0.5, 0)", "distance_to_the_next_conduction_band_eV": 0.31, "hole_mass_mₑ": 1.0, "hole_masses_by_direction_mₑ": {"at 5° from a": 0.39, "at 5° from the normal to the ab plane": 5.2, "along b": 6.9}, "hole_mass_within_layers_mₑ": 3.8, "hole_density_of_states_mass_mₑ": 2.4, "effective_density_of_valence_states_at_300_K_per_cm3": 9.4e+19, "valence_top_at": "Γ", "distance_to_the_next_valence_band_eV": 0.33}, "ground_state": {"method": "r²SCAN+rVV10", "program": "dft", "energy_above_hull_meV_per_atom": 83, "magnetic_order": "none"}, "notes_on_the_results": {"notes": ["The remaining notes are on the crystal's structure and ground state.", "Another structure of this formula, a measured one (COD 2106752) in space group C2/m too but with its atoms arranged differently, lies 68 meV per atom below the crystal."]}, "run_times": {"this_property": ["r²SCAN+rVV10 single point with band energies, 5 runs (10 atoms, 60 k-points): from 6 s (bands at 85 k-points) to 15 s (bands at 320 k-points) on 16 vCPUs (AMD EPYC), summing to 51 s.", "BoltzTraP2, band interpolation and Boltzmann transport (10 atoms, 4 bands, 603 irreducible k-points): 6 s on 4 vCPUs (AMD EPYC).", "Together these used 14 vCPU-minutes."]}}